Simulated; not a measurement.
{"formula": "Mn3Ge", "space_group": "Pm-3m", "property": "magnetocrystalline anisotropy and orbital moments", "method": {"name": "r²SCAN with spin–orbit coupling, in the projected form, by second variation, summed by tetrahedra, without the spins' canting", "program": "dft", "known_error": "On 20 ferromagnetic metals in our tests, given their measured structures and orders, it had the measured easy direction for 16 and the anisotropy constant within a factor of two for 10, but another order can reverse its sign. r²SCAN has no unique form for spins that can tilt. On 60 random magnets with small cells, in the DFT code but with smearing, older PAW data and coarser k-meshes, the spin–orbit part in its multicollinear form, which we trust less, differed from the projected form's by a median of 21%, and had the other sign for 6."}, "notes": ["The anisotropy is for 0 K, and includes the dipolar energy. We haven't tested the orbital moments against measurements.", "The remaining notes are on the crystal's structure and ground state.", "A non-collinear magnetic order, of which none was calculated, may be lower.", "r²SCAN can give a metal moments that are too large, or that the real one lacks, and can choose the wrong order.", "r²SCAN's large moments on Mn made several metals' volumes over 5% too large in our tests."], "caution": "The crystal's structure or ground state is in some doubt; see the notes after the results.", "structure": {"cell": {"a": 3.809}, "sites": [["Mn", "3c", 0, 0.5, 0.5], ["Ge", "1a", 0, 0, 0]], "relaxed_in": "r²SCAN", "starting_structure": "a calculated one from the Materials Project"}, "values": {"anisotropy_constant_MJ_per_m3": -0.81, "anisotropy_energy_meV_per_magnetic_atom": -0.093, "easy_plane_at_right_angles_to": "c", "direction_is_clear_of_the_k_point_error": true, "orbital_moments_μB": {"spins along c": {"Mn": 0.011}, "spins along a": {"Mn": 0.009}}}, "measured": ["Measured on Mn3Ge (D0_22, I4/mmm): magnetic anisotropy constant 0.91 MJ/m³ (298 K)."], "ground_state": {"method": "r²SCAN", "program": "dft", "energy_above_hull_meV_per_atom": null, "magnetic_order": "antiferromagnetic"}, "notes_on_the_results": {"notes": ["In the calculated order, spins are opposed in 1/3 of the Mn–Mn pairs at 2.69 Å and in 1/3 at 3.81 Å. The real crystal's pattern can be another.", "Spin–orbit coupling is added to the collinear state by second variation. In r²SCAN the spin moments within atomic spheres are Mn ±3.51 and ±3.33; Ge ±0.06 μB.", "The spins lie in the plane at right angles to c. Along c they cost 0.093 meV per magnetic atom more, so K = −0.81 MJ/m³, to within about 0.01 from the k-points and how they are summed. The order has less symmetry than the crystal, and this is for the domain whose spins are reversed by the shortest step along c and kept by that along a.", "In meV per magnetic atom, the energy along a less that along c is made of +0.058 from spin–orbit coupling in second variation with smearing, +0.002 from removing the smearing and −0.153 from the dipolar fields between the atoms (without a sample's shape). Half the change in each element's spin–orbit energy is Mn +0.062, Ge −0.004. That splits what two elements cause together equally between them, and would add up to the first part if second order were exact.", "Orbital moments are means over a site's atoms, projected on orthogonalised (Löwdin) atomic orbitals, in second variation, and positive where parallel to the atom's spin.", "The dipolar part is summed over the spin density of the run without spin–orbit coupling. It leaves out each atom's field on itself, taking an atom to be all the points that lie nearest to it. With touching spheres as the atoms, it would be −0.152 meV per magnetic atom, in place of −0.153.", "In its projected form, r²SCAN sees the spin density only along the direction that is being tested, so a tilt of the spins away from that direction has no exchange field. Symmetry lets the spins cant when they lie along some of these directions. The projected form leaves out the energy of that canting, which can exceed the whole anisotropy, and reverse its sign.", "The finest k-mesh has 3,456 points. The directions' energies are summed on it by tetrahedra, which have no smearing but converge more slowly with the k-mesh. The density, the spin and orbital moments and the elements' shares have a Gaussian smearing of 0.1 eV. The PAW data and the cutoff, of 528 eV, are the defaults of the DFT code.", "The remaining notes are on the crystal's structure and ground state.", "In its magnetic order, a distortion strains the crystal by up to 1.4% and shifts atoms by up to 0.07 Å, which is averaged out in the structure that is given."]}, "run_times": {"this_property": ["r²SCAN single point (8 atoms, 432 k-points, spin-polarised): 21 s on 4 vCPUs (Intel Xeon).", "NumPy and SciPy, dipolar sum over the spin density: 4 s on 4 vCPUs (Intel Xeon).", "r²SCAN single point with force-theorem magnetic anisotropy, continued from the converged state (8 atoms, 432 k-points, 3,456-point k-mesh for the non-self-consistent bands, spin-polarised): 5.2 min on 4 vCPUs (Intel Xeon).", "Together these used 22 vCPU-minutes."]}}